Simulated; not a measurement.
{"formula": "Na4BiPu3S8", "space_group": "R-3m", "property": "band gap", "method": {"name": "HSE06, without phonons or spin–orbit coupling", "program": "dft", "known_error": "We have no test on such magnets, and in our tests on four magnetic dioxides of actinides HSE06 missed the measured gap by 0.3 eV on average."}, "notes": ["Whether the gap is direct is left open, since the calculated cell is nearly 4 copies of a smaller one, whose bands it folds together.", "Spin–orbit coupling, which is left out, splits a partly filled f shell, and may change this gap markedly.", "The remaining notes are on the crystal's structure and ground state.", "A partly filled 5f shell has several states in r²SCAN, and a calculation can end in one that is up to 0.1 eV per atom above the lowest, with another gap and another ranking of the magnetic orders.", "r²SCAN puts the filled 5f levels of plutonium too high and the empty ones too low, so the real gap may be much wider than r²SCAN's.", "r²SCAN can choose the wrong magnetic order, or give one to a crystal that really has none."], "caution": "The crystal's structure or ground state is in some doubt; see the notes after the results.", "values": {"band_gap_eV": 2.61, "gap_type": null, "least_direct_gap_eV": null, "band_gap_with_spin_orbit_eV": null}, "structure": {"cell": {"a": 8.166, "c": 19.848}, "sites": [["Na", "3a", 0, 0, 0], ["Na", "9e", 0.5, 0, 0], ["Bi", "3b", 0, 0, 0.5], ["Pu", "9d", 0.5, 0, 0.5], ["S", "6c", 0, 0, 0.2436], ["S", "18h", 0.1654, 0.8346, 0.0889]], "relaxed_in": "r²SCAN", "starting_structure": "a calculated one from the Alexandria database"}, "ground_state": {"method": "r²SCAN", "program": "dft", "energy_above_hull_meV_per_atom": 0, "band_gap_eV": 0.89, "band_gap_with_spin_orbit_eV": 0.73, "magnetic_order": "ferromagnetic", "kind_of_order_is_decided_in_this_method": false}, "notes_on_the_results": {"notes": ["HSE06 with spin–orbit coupling isn't set up here for magnets. The change that the coupling makes in r²SCAN would leave a gap of 2.45 eV, but what it does to this partly filled shell there needn't hold in HSE06.", "The remaining notes are on the crystal's structure and ground state.", "The ground state's moments on plutonium are the spins alone, without the orbital moments that spin–orbit coupling brings. The real moments on plutonium, and their order, may be quite different, or they may vanish.", "The magnetic order is undecided, since the lowest states are too close to rank with confidence."]}, "run_times": {"this_property": ["HSE06 single point with band energies, 2 runs (16 atoms, 3×3×3 k-mesh, bands at 3 k-points, spin-polarised): 2.5 to 4.8 min each on 16 vCPUs.", "PBEsol+U single point, 2 runs (16 atoms, 9 k-points, spin-polarised): 7 to 29 s each on 4 vCPUs.", "PBEsol+U search for the lowest filling of the orbitals (16 atoms, 9 k-points, spin-polarised, light settings): 76 s on 4 vCPUs (Intel Xeon).", "Together these used 2.1 vCPU-hours."]}}